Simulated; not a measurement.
{"material": "amorphous Ge₃₅As₁₇Te₄₈", "nominal_atomic_percent": {"As": 17.0, "Ge": 35.0, "Te": 48.0}, "how_its_cells_were_made": "A learned potential (a NEP) cooled 6 melts of about 100 atoms (starting temperature 1200 K) at 0.7 K/ps, under 0.3 GPa, and another, PET-MAD, annealed them. VASP, in r²SCAN+rVV10 without spin, then relaxed each glass's atoms and volume at 0 K. The melts were cooled under a load, which was chosen to bring six trial glasses near their measured densities. So fast a quench leaves more disorder than a real glass has, and the composition may really crystallise or unmix.", "cell": "Number 3 of 6. One cell's values scatter about the glass's.", "atoms_in_the_cell": {"As": 16, "Ge": 34, "Te": 47}, "structure": {"method": "A learned potential's quench, last relaxed in r²SCAN+rVV10 by our DFT code.", "cubic_cell_side_angstrom": 14.559, "positions_angstrom": {"As": [[3.09, 9.11, 11.5], [6.15, 14.07, 14.21], [6.46, 7.85, 9.81], [10.6, 1.0, 1.95], [0.8, 14.27, 2.75], [13.03, 2.51, 6.12], [10.84, 3.77, 6.18], [12.0, 11.02, 5.21], [2.94, 14.08, 1.54], [14.06, 5.95, 10.68], [6.65, 14.53, 7.85], [6.73, 10.23, 0.78], [3.03, 1.18, 12.2], [3.27, 6.75, 3.65], [4.71, 8.81, 3.54], [4.71, 12.3, 10.64]], "Ge": [[5.18, 5.63, 2.57], [9.87, 0.03, 6.18], [3.94, 6.34, 6.02], [6.15, 7.47, 14.28], [9.83, 1.45, 14.17], [8.37, 12.76, 3.13], [2.68, 8.02, 9.38], [3.27, 5.67, 9.47], [0.15, 2.15, 2.27], [3.81, 1.78, 1.95], [14.45, 10.19, 1.98], [10.1, 9.5, 4.57], [8.78, 7.32, 10.59], [6.46, 12.56, 1.57], [2.5, 7.25, 13.15], [12.8, 1.33, 0.85], [12.07, 11.98, 8.59], [0.12, 8.07, 13.71], [12.85, 9.57, 10.99], [0.08, 13.38, 10.51], [6.25, 14.2, 10.28], [10.54, 13.01, 1.93], [10.73, 5.12, 12.89], [6.11, 4.0, 4.11], [12.16, 11.13, 2.68], [5.47, 8.5, 12.01], [8.65, 5.24, 1.28], [11.74, 7.64, 7.41], [14.32, 13.11, 6.54], [2.9, 0.63, 8.03], [8.52, 14.07, 13.42], [11.43, 5.23, 8.15], [12.14, 6.81, 3.0], [3.46, 12.9, 8.62]], "Te": [[9.58, 12.43, 7.57], [8.74, 13.74, 10.86], [5.74, 5.34, 10.23], [4.99, 5.07, 0.02], [4.5, 12.95, 3.31], [10.57, 8.99, 9.47], [14.19, 3.89, 4.17], [9.74, 11.92, 14.27], [1.35, 10.64, 4.11], [1.23, 11.59, 8.54], [3.07, 13.14, 12.44], [6.6, 10.8, 12.73], [7.83, 0.26, 4.59], [5.44, 12.34, 7.03], [13.9, 9.18, 5.46], [6.34, 5.35, 6.32], [8.58, 3.61, 3.39], [10.66, 8.96, 2.01], [14.53, 7.53, 1.82], [5.04, 2.07, 7.71], [1.52, 1.61, 10.04], [1.94, 3.42, 0.88], [8.47, 3.62, 13.55], [0.17, 7.63, 8.76], [7.8, 10.67, 4.57], [6.32, 1.6, 1.2], [13.07, 14.5, 8.54], [13.38, 3.86, 9.24], [4.16, 9.59, 1.04], [0.83, 10.6, 14.15], [11.34, 4.95, 1.17], [2.4, 4.58, 7.27], [1.83, 5.01, 11.59], [8.83, 7.25, 13.21], [9.48, 4.9, 9.92], [5.47, 1.76, 11.6], [3.71, 8.76, 7.09], [14.19, 13.75, 0.41], [12.11, 12.16, 11.32], [9.66, 2.05, 7.79], [6.95, 7.54, 2.88], [1.53, 0.49, 5.85], [12.12, 8.26, 13.24], [9.56, 7.36, 5.88], [12.11, 1.93, 12.95], [4.25, 2.21, 4.5], [12.16, 0.31, 4.87]]}}, "density": {"method": "The volume that VASP's r²SCAN+rVV10 gave after the learned potential's quench.", "known_error": "It was about 4% under the measured density in 32 chalcogenide glasses and films.", "g_per_cm3": 5.2}, "thermal_conductivity": {"method": "Calculated by the harmonic theory of Allen and Feldman, in r²SCAN+rVV10 without spin, by our plane-wave PAW DFT code. That relaxed the cell's atoms again at its volume, to 0.003 eV/Å, and found its force constants by perturbation theory, at 300 eV and Γ. They were interpolated to 4×4×4 wavevectors. The long-ranged forces of the Born charges are left out in this cell, where the filled and empty levels at that k-point, which may be a defect's, lie within 0.5 eV, and the levels there are smeared by 0.05 eV. A mode's diffusivity sums its couplings to the others by the heat flux, and we gave that sum's delta function a Gaussian's standard deviation of 0.34 meV, which is four spacings of the lower half of the modes. The modes have Bose–Einstein statistics, and the structure is frozen at every temperature. Anharmonicity, the long free paths of sound waves, any electrons' heat and a film's interfaces are left out.", "known_error": "It usually reads low, and it failed its check on changes. For about 35 chalcogenide glasses and films at room temperature, it gave a median of about 0.75 of the measured value, and 0.6 to 1.15 for eight in ten. Most bulk selenides read about 0.7, as did Ge₂Sb₂Te₅, the best-measured film, while one laboratory's films and two Te-rich glasses mostly read high. It followed the changes among bulk Ge–Ga–Se glasses, but among like tellurides it did worse than assuming none. Other temperatures are unchecked, and many such glasses soften or crystallise below 600 K.", "at_300_k_w_per_m_k": 0.132, "along_x_y_and_z_at_300_k_w_per_m_k": [0.146, 0.116, 0.134], "by_temperature_w_per_m_k": {"100 K": 0.123, "150 K": 0.128, "200 K": 0.13, "250 K": 0.131, "300 K": 0.132, "400 K": 0.133, "500 K": 0.133, "600 K": 0.133}}, "run_times": ["r²SCAN+rVV10 relaxation, perturbation theory and Allen–Feldman sums in our DFT code (97 atoms): 880 s on 16 vCPUs (AMD EPYC)."]}